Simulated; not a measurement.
{"formula": "Ni8SiAs2", "space_group": "C2/m", "property": "Bader charges", "method": {"name": "r²SCAN, with Bader's analysis of the density", "program": "our DFT code", "known_error": "In our tests on over 100 crystals, our DFT code's and VASP's mean charges of an element differed by 0.01 e in the median, and by about 0.3 e at most, in perchlorates, where our DFT code's match a calculation with all the electrons."}, "notes": ["Sites are numbered by element in the order of the structure's list, and are given only where an element's atoms differ by 0.05 e or more.", "A Bader charge is not an oxidation state: in a salt it's usually smaller, and in an alloy it also counts how the atoms share the space.", "Our own script averages the atoms' charges, and gives any maximum of the density on a bond between two like atoms of a non-metal or metalloid to those atoms.", "Electrons between the atoms, as in an electride, count as an atom's unless the density has a maximum there."], "structure": {"cell": {"a": 12.734, "b": 3.75, "c": 5.793, "beta": 114.87}, "sites": [["Ni", "4i", 0.0878, 0, 0.4426], ["Ni", "4i", 0.1695, 0, 0.9353], ["Ni", "4i", 0.3184, 0, 0.73], ["Ni", "4i", 0.4709, 0, 0.1951], ["Si", "2a", 0, 0, 0], ["As", "4i", 0.3222, 0, 0.3285]], "relaxed_in": "r²SCAN", "starting_structure": "a calculated one from the Alexandria database"}, "values": {"mean_charges_e": {"Ni": -0.01, "Si": 0.59, "As": -0.24}, "charges_of_unlike_sites_e": {"Ni1": -0.06, "Ni2": -0.01, "Ni3": 0.17, "Ni4": -0.15}, "mean_basin_volumes_Å3": {"Ni": 10.9, "Si": 10.4, "As": 14.1}}, "ground_state": {"method": "r²SCAN", "program": "our DFT code", "energy_above_hull_meV_per_atom": 36, "magnetic_order": "none"}, "run_times": {"this_property": ["Our DFT code, r²SCAN single point with Bader charges (11 atoms, 648 k-points): 30 s on 16 vCPUs (AMD EPYC)."]}}